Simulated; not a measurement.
{"formula": "NdTmS3", "space_group": "P2_1/m", "property": "Bader charges", "method": {"name": "r²SCAN, with Bader's analysis of the density", "program": "our DFT code", "known_error": "In our tests on ten compounds of lanthanides with 4f in the core, our DFT code's charge on the lanthanide was 0.03 to 0.08 e higher than VASP's, and no other element's differed by more."}, "notes": ["Sites are numbered by element in the order of the structure's list, and are given only where an element's atoms differ by 0.05 e or more.", "A Bader charge is not an oxidation state: in a salt it's usually smaller, and in an alloy it also counts how the atoms share the space.", "Our own script averages the atoms' charges, and gives any maximum of the density on a bond between two like atoms of a non-metal or metalloid to those atoms.", "The remaining notes are on the crystal's structure and ground state.", "A real form can lie above another if it is made at high pressure or temperature. DFT can also misrank two forms, as r²SCAN puts rutile above anatase, and hcp Co above bcc.", "Nd and Tm are calculated as trivalent, with their 4f electrons held in the core, so those moments and levels are left out. Their PAW files are pslibrary's, regenerated with an added f projector that was set by agreement with VASP.", "Tm's empty 4f level may really lie below the conduction band, and narrow the gap."], "structure": {"cell": {"a": 10.987, "b": 3.937, "c": 21.419, "beta": 101.37}, "sites": [["Nd", "2e", 0.0888, 0.25, 0.3631], ["Nd", "2e", 0.2015, 0.25, 0.0372], ["Nd", "2e", 0.307, 0.25, 0.2332], ["Nd", "2e", 0.6953, 0.25, 0.2663], ["Tm", "2e", 0.031, 0.25, 0.8514], ["Tm", "2e", 0.1805, 0.25, 0.5456], ["Tm", "2e", 0.4466, 0.25, 0.9165], ["Tm", "2e", 0.5226, 0.25, 0.5876], ["S", "2e", 0.0363, 0.25, 0.2289], ["S", "2e", 0.1267, 0.25, 0.663], ["S", "2e", 0.2549, 0.25, 0.8235], ["S", "2e", 0.364, 0.25, 0.4645], ["S", "2e", 0.4533, 0.25, 0.1344], ["S", "2e", 0.4955, 0.25, 0.7198], ["S", "2e", 0.6434, 0.25, 0.0139], ["S", "2e", 0.6575, 0.25, 0.4013], ["S", "2e", 0.7486, 0.25, 0.6731], ["S", "2e", 0.7964, 0.25, 0.865], ["S", "2e", 0.9152, 0.25, 0.537], ["S", "2e", 0.9417, 0.25, 0.0554]], "relaxed_in": "r²SCAN", "starting_structure": "a calculated one from the Materials Project"}, "values": {"mean_charges_e": {"Nd": 1.97, "Tm": 1.98, "S": -1.32}, "charges_of_unlike_sites_e": {"S1": -1.28, "S2": -1.32, "S3": -1.32, "S4": -1.32, "S5": -1.29, "S6": -1.3, "S7": -1.36, "S8": -1.34, "S9": -1.3, "S10": -1.31, "S11": -1.32, "S12": -1.33}, "mean_basin_volumes_Å3": {"Nd": 18.6, "Tm": 14.3, "S": 26.9}}, "ground_state": {"method": "r²SCAN", "program": "our DFT code", "energy_above_hull_meV_per_atom": 8, "magnetic_order_without_4f_moments": "none"}, "notes_on_the_results": {"notes": ["The remaining notes are on the crystal's structure and ground state.", "The crystal lies 8 meV per atom above another structure of this formula, one built by analogy with a form of NdLuS₃, in space group Cmcm.", "At its size, the gap in r²SCAN is typically 20 to 40% too narrow, by our tests, and can be under half the real one."]}, "run_times": {"this_property": ["Our DFT code, r²SCAN single point with Bader charges (40 atoms, 48 k-points): 40 s on 16 vCPUs (AMD EPYC)."]}}